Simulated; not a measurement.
{"formula": "Zr2TaNbGe2", "space_group": "Immm", "property": "electron–phonon coupling and superconductivity", "method": {"name": "An attempt at harmonic phonons and their coupling to the electrons by linear response in PBEsol, with spin–orbit coupling, and then at the isotropic Eliashberg equations, with an assumed μ* of 0.13, the conventional value (arXiv:cond-mat/9604124), which we take at the phonons' root mean square energy", "program": "dft"}, "notes": ["The second relaxation has no spin–orbit coupling.", "It's in PBEsol since we don't run r²SCAN's linear response with spin–orbit coupling."], "caution": "Some of these results are doubtful; see the notes after them.", "values": {"electron_phonon_coupling_lambda": null, "superconducting_temperature_K": null}, "structure": {"cell": {"a": 3.846, "b": 3.894, "c": 14.927}, "sites": [["Zr", "4i", 0, 0, 0.3234], ["Ta", "2b", 0, 0.5, 0.5], ["Nb", "2d", 0.5, 0, 0.5], ["Ge", "4i", 0, 0, 0.1345]], "relaxed_in": "r²SCAN", "starting_structure": "a calculated one from the Open Quantum Materials Database"}, "ground_state": {"method": "r²SCAN", "program": "dft", "energy_above_hull_meV_per_atom": 0, "magnetic_order": "none"}, "notes_on_the_results": {"notes": ["No value is given. Its phonons are real at the calculated wavevectors but come out imaginary between them, as they do in a crystal that is nearly unstable, or on a mesh that is too coarse. One such is 2.0i meV, which may be a real instability or the interpolation's fault. There were 2 runs, in which the phonons' mesh, the k-points and the Fermi surface's mesh stood for supercells of the following widths. At 11, 33 and 88 Å, some phonons came out imaginary between the calculated wavevectors, and λ was 0.32. At 15, 30 and 118 Å, some phonons came out imaginary between the calculated wavevectors. No larger mesh was tried, by our limits on a calculation's memory and time. The last run that gave numbers is the one at 11, 33 and 88 Å.", "The run's numbers follow all the same. They may be far off.", "The DFT code relaxed the crystal again in PBEsol, where its volume is 2.5% smaller. Linear response gave its harmonic phonons and their coupling to the electrons, with spin–orbit coupling, on a mesh that stands for a supercell 11 Å wide. The electrons' smearing of 0.4 eV, with which the phonons were calculated, can hide a weak charge-density wave. For the sums over the Fermi surface, the phonons and their coupling were interpolated onto a much denser mesh.", "Coupling: λ = 0.32, with 0.48 states per eV per atom at PBEsol's Fermi level. The phonons that couple have a logarithmic mean of 17.6 meV and a root mean square of 20.8 meV, so λ⟨ω²⟩ = 139 meV². That product goes inversely as the mass of the atoms that move, so it weighs light atoms most, and compares the strength of scattering only between crystals of like masses. The highest phonon is 34.2 meV.", "Phonons under 18.8 meV give half of λ. By wavevector, the 43% of the zone that couples most strongly gives half. The three lowest of the 18 branches give 32%. By the atoms that move, Zr gives 0.09, Ta gives 0.08, Nb gives 0.06 and Ge gives 0.09.", "Transition: the isotropic Eliashberg equations give none down to 0.1 K with an assumed repulsion of μ* = 0.13, and 0.16 K with 0.10.", "The coupling makes the electrons 1 + λ = 1.32 times as heavy, and with that their heat capacity over the temperature is γ = 8.99 mJ/(mol K²) per formula unit. The bands alone give a plasma energy of E = 4.3 eV and a Fermi speed of v = 0.52 × 10⁶ m/s, in the mean over directions. With no isotropic transition, no gap, penetration depth or coherence length is given.", "With an eighth of the points on the mesh for the Fermi surface, λ comes out within 1%. The full mesh's density of states is within 3% of the converged one. These numbers are from the run at 11, 33 and 88 Å. The phonons were calculated directly at none of the wavevectors that would double the primitive cell, so an instability there could be missed. The usual correction of the interpolated phonons, from a finer mesh of k-points, couldn't be had, so they are interpolated plainly, which can put λ a fifth or more off."], "on_the_method": {"known_error": "In our tests on 11 heavy superconductors it gave 0.4 to 3.4 times the measured transition temperatures, and typically 0.8 times. Those runs had passed the checks that this one failed."}}, "run_times": {"this_property": ["PBEsol single point, 2 runs (6 atoms): 5 s (72 k-points) and 18 s (800 k-points) on 4 vCPUs (Intel Xeon).", "PBEsol relaxation (6 atoms, 384 k-points, 6 steps): 21 s on 4 vCPUs (Intel Xeon).", "PBEsol+SOC DFPT electron–phonon coupling with its ground state, Boltzmann resistivity and Eliashberg equations (6 atoms, 243 k-points, 9-point q-mesh, 4,608-point fine k- and q-mesh): 66 min on 60 vCPUs (Intel Xeon).", "PBEsol+SOC DFPT electron–phonon coupling with its ground state, Boltzmann resistivity and Eliashberg equations, completed despite an imaginary phonon (6 atoms, 200 k-points, 25-point q-mesh, 12,800-point fine k- and q-mesh): 68 min on 60 vCPUs (Intel Xeon).", "Together these used 135 vCPU-hours."]}}